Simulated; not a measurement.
{"formula": "Gd2WO6", "space_group": "P2_12_12_1", "property": "electronic permittivity and Born charges", "method": {"name": "HSE06 perturbation theory, with the ions held, on the structure from r²SCAN, in its magnetic order", "program": "dft", "known_error": "In our tests of HSE06 on 15 magnetic insulators, beside four in which it gave no value or didn't finish, the electronic permittivity was typically 6% from the measured one, and no crystal's mean error was much over 10%, except in two compounds of Eu, whose values were 20 and 51% too high."}, "notes": ["The indices and the reflectance, at normal incidence, hold well below the gap and above the vibrations, and the polarisability is by Clausius and Mossotti's relation. A single permittivity is a mean over directions, and the single index and the reflectance follow from the mean electronic permittivity. The principal indices are listed lowest first, and the birefringence is their spread.", "Tensors have x along a and y in the plane of a and b, and a Born tensor is that of the atom at its site's listed position, with a row for each direction of the field. An element's sites are numbered in the structure's order.", "The structure's stability wasn't tested in HSE06.", "The values leave out spin–orbit coupling.", "The remaining notes are on the crystal's structure and ground state.", "A real form can lie above another if it is made at high pressure or temperature. DFT can also misrank two forms, as r²SCAN puts rutile above anatase, and hcp Co above bcc.", "In a wide-gap oxide of Ti, V, Nb, Ta, Mo or W, the gap in r²SCAN is typically 0 to 15% below the measured edge of absorption, by our tests.", "r²SCAN can choose the wrong magnetic order, or give one to a crystal that really has none."], "caution": "Some of these results are doubtful; see the notes after them.", "values": {"electronic_permittivity": 4.17, "refractive_index": 2.04, "principal_refractive_indices": [2.03, 2.034, 2.059], "birefringence": 0.029, "reflectance_below_the_gap": 0.117, "electronic_polarisability_Å3_per_formula_unit": 14.8, "electronic_permittivity_tensor": [[4.24, 0, 0], [0, 4.12, 0], [0, 0, 4.14]], "born_charges_e": [{"site": "Gd1", "mean": 3.95, "tensor": [[3.85, 0.17, 0.05], [0.08, 3.88, -0.03], [0.33, -0.12, 4.12]]}, {"site": "Gd2", "mean": 4.31, "tensor": [[4.54, -0.03, -0.18], [0.22, 4.44, 0.12], [-0.31, 0.26, 3.96]]}, {"site": "W", "mean": 6.93, "tensor": [[7.19, -0.11, -0.31], [0.02, 6.64, -0.35], [-0.06, -0.12, 6.96]]}, {"site": "O1", "mean": -2.64, "tensor": [[-2.44, 0.27, 0.97], [0.24, -3.38, -1.03], [0.84, -0.86, -2.1]]}, {"site": "O2", "mean": -2.48, "tensor": [[-2.41, 0.78, -1.2], [0.87, -1.68, 0.36], [-1.32, 0.31, -3.34]]}, {"site": "O3", "mean": -2.51, "tensor": [[-3.09, 1.26, -0.44], [1.23, -2.29, 0.42], [-0.29, 0.47, -2.14]]}, {"site": "O4", "mean": -2.4, "tensor": [[-1.87, -0.9, -0.02], [-1.03, -2.56, 0.72], [-0.01, 0.66, -2.78]]}, {"site": "O5", "mean": -2.61, "tensor": [[-3.13, -1.0, 0.56], [-1.03, -2.57, 0.46], [0.47, 0.53, -2.11]]}, {"site": "O6", "mean": -2.56, "tensor": [[-2.64, -0.19, -0.49], [0, -2.49, -0.53], [-0.42, -0.46, -2.55]]}]}, "structure": {"cell": {"a": 5.285, "b": 9.15, "c": 10.016}, "sites": [["Gd", "4a", 0.0218, 0.1037, 0.4648], ["Gd", "4a", 0.0342, 0.2194, 0.8712], ["W", "4a", 0.0405, 0.4954, 0.3482], ["O", "4a", 0.077, 0.8464, 0.0288], ["O", "4a", 0.173, 0.9518, 0.2924], ["O", "4a", 0.1872, 0.6364, 0.8201], ["O", "4a", 0.1897, 0.6383, 0.2379], ["O", "4a", 0.226, 0.112, 0.0668], ["O", "4a", 0.2495, 0.5898, 0.492]], "relaxed_in": "r²SCAN", "starting_structure": "a calculated one from the Materials Project"}, "ground_state": {"method": "r²SCAN", "program": "dft", "energy_above_hull_meV_per_atom": 8, "magnetic_order": "antiferromagnetic", "kind_of_order_is_decided_in_this_method": false}, "notes_on_the_results": {"notes": ["The field's k-mesh was a little too coarse. So HSE06's response is corrected by half of the change that PBEsol+U shows from that mesh to a converged one, since HSE06's electronic permittivity changed by about that share in our tests. Uncorrected, the mean electronic permittivity is 4.13.", "The remaining notes are on the crystal's structure and ground state.", "The crystal lies 8 meV per atom above another structure of this formula, one built by analogy with a form of Sm₂WO₆, in space group P2/c.", "The magnetic order is undecided, since the lowest states are too close to rank with confidence."]}, "run_times": {"this_property": ["HSE06 single point (36 atoms, 8 k-points, spin-polarised): 3.8 min on 16 vCPUs (AMD EPYC).", "HSE06 DFPT permittivity and Born charges with their ground state (36 atoms, 8 k-points, spin-polarised): 24 min on 32 vCPUs (AMD EPYC).", "PBEsol+U single point (36 atoms, 24 k-points, spin-polarised): 3.3 min on 4 vCPUs (AMD EPYC).", "PBEsol+U single point (36 atoms, 90 k-points, spin-polarised): 3.8 min on 16 vCPUs (Intel Xeon).", "PBEsol+U single point with band energies, 3 runs (36 atoms, 90 k-points, spin-polarised): from 3.2 min (bands at 10 k-points) to 5.3 min (bands at 75 k-points) on 16 vCPUs, summing to 13 min.", "PBEsol+U DFPT permittivity and Born charges with their ground state, 2 runs (36 atoms, spin-polarised): 5.5 min (8 k-points) and 21 min (24 k-points, 96-point k-mesh for the field's response in a reduced basis) on 16 vCPUs (Intel Xeon).", "Together these used 26 vCPU-hours."]}}